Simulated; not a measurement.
{"fragment": "CH3CH2CHC", "formula": "C4H6", "face": "θ-CuAl₂(001)", "about": "Part of a network of reactions for the thermal atomic layer deposition of CuAl2 on itself. The slab was cut from the crystal at rev-vdW-DF2's lattice (a = 6.044, c = 4.870 Å), and is 7.1 Å thick, with its lowest 55% of atoms held and Al outermost. In rev-vdW-DF2 it had the lowest surface energy of 29 endings of 9 low-index faces that aren't polar, each in its smallest cell, at chemical potentials midway between those of the film's equilibria with its two neighbouring solids. In rev-vdW-DF2's tests of this slab with Cl, CO and an adatom, a finer k-mesh than the energies' moved an energy of adsorption by up to 0.07 eV (5.8%), a wider cell (where the site was the same) by 0.02 eV (1.8%), and more held layers by 0.10 eV (8.0%), where the percentages are of those energies' mean size. The film is taken to be this form of the crystal, though it may grow in another, or be amorphous.", "method": "Plane-wave PAW DFT. rev-vdW-DF2 made the structures and vibrations, from starts that learned potentials proposed, and r²SCAN+rVV10, optB88-vdW and RPBE are single points on those structures. optB88-vdW is close kin to rev-vdW-DF2, so their agreement shows little, and RPBE has no dispersion, so it binds large fragments too weakly. A star marks what is adsorbed. Each fragment is alone in its cell on a clean face, where a film that grows is crowded and rough. Energies are electronic, with no zero-point energy unless they say so. The slab is Al64Cu24, with its lowest 48 atoms held, in a cell of 1.46 nm² by 25 Å, with a dipole correction. Its k-mesh is 3×3 for structures and 3×3 for energies, which are extrapolated from a Gaussian smearing of 0.2 eV. Each energy had a search for lower electronic states. rev-vdW-DF2's also tested for a magnet, and the other methods have spin only where it found one. Free molecules and solids were relaxed in rev-vdW-DF2 too, in cells and meshes of their own, and each method has one cutoff for them and the slab. Atoms count as bonded within 1.22 times the sum of their covalent radii plus 0.1 Å, and hollows of different stacking aren't told apart. Wavenumbers are with the slab held still, so by the reduced mass the stretch of a bond to one of its atoms is too low, by up to about half where that atom is much the lighter.", "search": "The learned potential PET-MAD relaxed 112 starts, which were made by docking it at random sites. It then tried 64 changes to the lowest. Another learned potential relaxed 144 more starts. DFT relaxed 5 of the proposed structures.", "known_errors": ["Against 9 binding energies of H, O and small molecules on Ru, Rh and Ir, derived from measurements, the mean absolute error was 0.33 eV (29% of the mean size) in rev-vdW-DF2, 0.49 (43%) in r²SCAN+rVV10, 0.33 (29%) in optB88-vdW and 0.29 (25%) in RPBE. In rev-vdW-DF2, all of them were too strong. RPBE's error is mostly that of NH₃ and two alkanes, which it binds too weakly or not at all. In rev-vdW-DF2, 7 differences between them of over 0.2 eV (0.61 on average) were 25% off, and 100% had the right sign. So rev-vdW-DF2 missed our pass mark (0.2 eV and 25%, with differences under 50% off and 85% right in sign). Trends between faces are barely tested. No measured case had a halogen, a precursor or a large ligand, or was on Mo or a compound.", "A random 75 early fragments were searched again, about three times as hard and from another seed. In rev-vdW-DF2 that found a state over 0.1 eV lower (3% of a mean formation energy) in 6 of them, by at most 0.8 eV. The larger ones among them had had about 50 to 65 starts on PET-MAD, where later ones have 112."], "formation_energy_eV": {"reaction": "4 CH4(g) → CH3CH2CHC* + 5 H2(g)", "rev-vdW-DF2": 3.32, "r²SCAN+rVV10": 3.68, "optB88-vdW": 3.2, "RPBE": 4.31, "range": "1.11 eV, 31% of their mean size (0.48 eV without RPBE)", "signs": "agree"}, "in_rev-vdW-DF2": {"bonded": "C to 3 Al; C to 1 Al", "bonds_to_the_slab_Å": {"C1–Al(s)": [1.99, 2.0, 2.33], "C2–Al(s)": [2.34]}, "own_bonds_Å": {"C1–C2": 1.39, "C2–C4": 1.51, "C4–C7": 1.53}, "bader_charge_e": -1.72, "bader_charges_e": {"C1": -1.52, "C2": -0.26, "C4": 0.04, "C7": 0.03}, "work_function_eV": {"clean": 4.06, "with_it": 3.84}, "largest_move_of_a_slab_atom_Å": 0.4, "wavenumbers_cm-1": "53 68 95 172 212 227 326 358 461 607 723 783 868 1010 1043 1088 1229 1242 1290 1360 1399 1412 1442 1447 2885 2907 2917 2936 2995 3012", "poses_and_their_eV_above_it_on_the_structures_mesh": [["C to 3 Al; C to 1 Al", 0.0], ["C to 3 Al; C to 1 Al", 0.02], ["C to 3 Al; C to 1 Al", 0.08], ["C to 3 Al; C to 1 Al", 0.13]], "structure_Å": "C1 0.00 0.00 1.23; C2 -0.61 0.70 2.26; H3 -0.14 1.63 2.64; C4 -1.70 0.15 3.15; H5 -2.32 -0.56 2.57; H6 -1.21 -0.46 3.93; C7 -2.57 1.22 3.82; H8 -3.13 1.80 3.06; H9 -3.30 0.76 4.50; H10 -1.96 1.92 4.40; Al(s) -1.43 1.54 0.24; Al(s) -0.72 -1.51 0.16; Al(s) 1.44 0.66 0.01"}, "run_times": ["a search for a fragment's poses with the learned potential PET-MAD (98 atoms): 385 s on 16 vCPUs (AMD EPYC).", "relaxations with a learned potential, and not DFT (98 atoms): 26 s on one shared H100.", "rev-vdW-DF2 relaxation of a slab, 6 runs (88 to 98 atoms): 45 to 325 s each on 16 vCPUs (AMD EPYC).", "rev-vdW-DF2 single point on a slab, with a search for lower electronic states, 3 runs (88 to 98 atoms): 29 to 243 s each on 16 vCPUs (AMD EPYC).", "r²SCAN+rVV10 single point on a slab, with a search for lower electronic states, 2 runs (88 to 98 atoms): 112 to 173 s each on 16 vCPUs (AMD EPYC).", "optB88-vdW single point on a slab, with a search for lower electronic states, 2 runs (88 to 98 atoms): 32 to 47 s each on 16 vCPUs (AMD EPYC).", "RPBE single point on a slab, with a search for lower electronic states, 2 runs (88 to 98 atoms): 33 to 34 s each on 16 vCPUs (AMD EPYC).", "rev-vdW-DF2 force constants of an adsorbate by finite differences in the DFT code, 2 runs (98 atoms): 663 to 797 s each on 16 vCPUs (AMD EPYC)."]}